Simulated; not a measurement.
{"formula": "Hg3Se2Cl2", "space_group": "I2_13", "property": "point defect", "of": {"defect": "Cr on Hg's site"}, "method": {"name": "r²SCAN+rVV10 supercell at one k-point, searched from several starting structures in PBEsol, corrected for its size, and set against HSE06's band edges", "program": "VASP 6.6.1, with our DFT code for the band edges and the permittivity, and pydefect 0.10.1 for the correction", "known_error": "Twenty-nine levels of Ti to Cu, nearly all in tetrahedral semiconductors, were 0.2 eV from measured ones on average, but both in gaps of over 3.5 eV were 0.8 too high; formation energies were 0.5 eV off for Schottky and Frenkel pairs, nearly all in halides, and a like calculation of neutral oxygen vacancies was 0.8 eV off."}, "notes": ["Charges from +4 to 0 were calculated, in a supercell of 56 atoms whose images lie 12.8 Å apart. There, at one mean-value k-point, away from Γ, VASP relaxed 30 defect structures with PBEsol, and then, with r²SCAN+rVV10, the best at each charge that the defect held. A relaxation stops, often at its first step in the second functional, once it is predicted to gain under 4 meV more in the first or 8 meV in the second, and that gain is counted. One that runs out of steps may have up to 50 meV left. The size correction (after Kumagai and Oba) uses a static permittivity of 14.2.", "The remaining notes are on the crystal's structure and ground state.", "The gap in r²SCAN+rVV10 is typically 20 to 30% too narrow, by our tests."], "caution": "Some of these results are doubtful; see the notes after them.", "structure": {"cell": {"a": 9.058}, "sites": [["Hg", "12b", 0.3084, 0, 0.25], ["Se", "8a", 0.2768, 0.2768, 0.2768], ["Cl", "8a", 0.0189, 0.0189, 0.0189]], "relaxed_in": "r²SCAN+rVV10", "starting_structure": "a measured one from the Crystallography Open Database"}, "values": {"host_band_gap_eV": 2.89, "stable_charges": [1, 0], "further_charges_may_be_stable": true, "transition_levels": [{"charges": "+1/0", "above_valence_band_eV": null, "below_conduction_band_eV": null}], "formation_energy_with_fermi_level_at_valence_band_top_eV": {"+2": -1.25, "+1": -1.44, "0": null}, "formation_energy_with_fermi_level_in_mid_gap_eV": 0.0, "growth_for_these_energies": {"favours_the_defect": "most", "chemical_potentials_from_elements_at_0_K_eV": {"Cr": -1.72, "Hg": 0.0}, "in_equilibrium_with": ["elemental Hg", "solid HgSe from the Materials Project", "solid CrCl₃ from the Materials Project"]}, "unpaired_electrons": {"+1": 3}}, "ground_state": {"method": "r²SCAN+rVV10", "program": "our DFT code", "energy_above_hull_meV_per_atom": 0, "magnetic_order": "none"}, "notes_on_the_results": {"notes": ["Aligned by the mean electrostatic potential, HSE06's valence-band top lies 0.39 eV below r²SCAN+rVV10's, and its conduction-band bottom 0.28 eV above r²SCAN+rVV10's, whose gap is 2.21 eV with the supercell's settings. These values leave out spin–orbit coupling, which narrows the ground state's gap by 0.02 eV. Unless it is said below, a deep level stays put while those edges move, so its depth changes by that edge's shift.", "The level (+1/0) isn't given: a further electron may well be held like the one before it, but this method can't show how deeply. It isn't known whether the defect can turn negative.", "At a charge of +1, with three unpaired electrons and 93% of the atoms' spin on one Cr, it has 4 Cl at 2.38 to 2.41 Å and 2 Se at 2.61 Å, where Hg had 2 Se at 2.54 Å and 2 Cl at 2.90 Å, and lies 0.4 Å off the site, and 4 Cl atoms have moved 0.6 to 0.8 Å towards the defect's site.", "Where Cr has a partly filled d or f shell, its levels are less sure, since r²SCAN misplaces such a shell. At a charge of +4 a state with four unpaired electrons lay lowest in PBEsol, but had some of its charge in a band. So the one that was kept, with no unpaired electrons, may be an excited state, and that charge more stable than it seems.", "These further numbers aren't settled. By r²SCAN+rVV10's own states, at +4, +3, +2, +1 and 0, (+1/0) lies 2.24 eV inside the conduction band. A level so far inside a band says little of the defect, since one of its two states is then far from the lowest at its charge.", "These numbers aren't settled, and are only for information. With the Fermi level at the valence-band top, the formation energy came out at −1.27 eV at a charge of +3 and 1.42 eV or less at 0. A bound isn't a run's energy, but that of the next charge with a weakly bound carrier added.", "With the Fermi level at the valence-band top, the formation energy is −0.17 eV at a charge of +4. By these runs that charge is never stable, and in a larger cell the defect may not keep it.", "Cl₂ is taken as no richer than at 1000 K and 1 bar, and all else is at 0 K. With the Fermi level less than 1.44 eV above the valence-band top its energy is below zero, so it would form until it had pushed the Fermi level back.", "At a charge of +2, where it isn't stable, the last carriers may be the band's own, which only so small a cell holds near the defect. Only the nearest neighbours are listed, so longer bonds may be left out. HSE06 often makes so wide a gap too narrow, by a few tenths of an eV or, in the widest, by over 2 eV, so levels may lie further from one edge or both than is given, and one just inside the true gap may be missed. The edges' error also passes into the formation energies of charged states, and of those with a shallow or localised carrier."]}, "run_times": {"this_property": ["Our DFT code, r²SCAN single point, 2 runs (14 atoms): 10 s (3×3×3 k-mesh) and 23 s (5×5×5 k-mesh) on 4 vCPUs (Intel Xeon).", "Our DFT code, r²SCAN single point with band energies, 2 runs (14 atoms, 3×3×3 k-mesh): 20 s (bands at 9 k-points) and 23 s (bands at 22 k-points) on 4 vCPUs (Intel Xeon).", "Our DFT code, HSE06 single point with band energies (14 atoms, 3×3×3 k-mesh, bands at 1 k-point): 30 s on 16 vCPUs (AMD EPYC).", "Our DFT code, r²SCAN single point with band energies (14 atoms, 4×4×4 k-mesh, bands at 4 k-points): 19 s on 4 vCPUs (Intel Xeon).", "Our DFT code, r²SCAN DFPT Γ-point phonons, permittivity and Born charges with their ground state (14 atoms, 4×4×4 k-mesh, further k-points of its own for the field's response): 45 s on 16 vCPUs (AMD EPYC).", "pydefect, finite-size charge corrections, 30 runs: 2 to 3 s each on 4 vCPUs, summing to 68 s.", "Its runs, timed or not, include those on the perfect crystal, and any on an element, but not those behind its hull of competing phases."]}}